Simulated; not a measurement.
{"material": "amorphous Al₂O₃", "defect": "Sb in place of Al", "method": "These results are calculated by density functional theory, in the hybrid HSE06 unless a key names another functional. The film is modelled by 6 periodic cells, with no surface, which were chosen from 8 for a low energy and a wide gap. First the learned potential PET-MAD-S 1.6 quenched them from the melt at about 60 K/ps, with springs to keep hot anions from pairing. r²SCAN then aged each by keeping whichever of over 100 local disturbances lowered it, and r²SCAN+rVV10 relaxed it to zero stress. Plain r²SCAN then relaxed its atoms once more. Each site is a random Al atom of a cell. The film only relaxes about the defect, and isn't melted or annealed with it, so an impurity that was there during growth may be bonded otherwise. Our plane-wave PAW DFT code relaxed each charge at fixed volume and spin, first in r²SCAN (500 eV) from distorted starts and from the neighbouring charges' structures, and then in HSE06 (450 eV) from the best of those, at the k-point (¼, ¼, ¼), with Γ too for the band edges. Spin–orbit coupling and zero-point motion are left out. Charged cells have Kumagai and Oba's correction, and vertical levels that of Gake et al., both in our own code, with the film's dielectric constants from perturbation theory in r²SCAN, at Γ in one to three of its cells.", "known_error": "In our tests, mostly on vacancies, H and main-group guests in oxides and nitrides, a site's thermodynamic level in HSE06 moved by 0.05 eV in VASP at the same structures (root mean square), by 0.2 in a cell four times as large, and by 0.2 with 60% more starts, which moved a mean of six sites by 0.1. Most hardly moved, and a few by 1 eV or more. Those starts moved HSE06's vertical levels by 0.4 eV, and formation energies in both HSE06 and r²SCAN by 0.2, apart from two sites in Si₃N₄. Where we compared them, HSE06's gaps of such cells lay from about 1.5 eV under measured ones (SiO₂ and AlN) to about 1 over (Nb₂O₅), so whether a level near an edge is in a real film's gap isn't settled.", "check_against_measurements": "In HSE06, eleven vertical levels in amorphous oxides were 0.9 eV from measured absorption, photoemission and detrapping energies (root mean square), which misses our bar of 0.6, though an absorption also has the attraction that these leave out. The error in a change was 1.2 eV, against 2.1 for predicting none. HSE06's thermodynamic levels in two silicate glasses failed against redox potentials in melts: under 80% of pairs were in order, and changes were worse than predicting none. A melt compensates each charge and these cells don't, and the errors follow the defect's charge, by about 1 eV for each unit.", "definitions": "A level is the Fermi level at which two relaxed charges are equal in energy, whatever barrier lies between them. A vertical level keeps the atoms of its first charge, and has no attraction between electron and hole. Each method's edges are its own highest filled and lowest empty levels of the same cell with nothing added. They can be tail states, and they and the film's own traps can lie on the miscoordinated atoms that a fast quench leaves. U is the level at which a charge gains an electron less that at which it loses one. It is given only at sites where every carrier is on or beside the defect, and the spin on the Sb changes in both steps with no bond between anions made or broken, so its mean needn't be the difference of the mean levels. A carrier counts as spread if under about half of it lies in a sphere of 15 atoms' volume. So small a cell can't hold a shallow, hydrogen-like state. A state with no unpaired electron is spin-restricted. Each method has its own state of each charge, which is the lowest that it found, except that one with a spread carrier has to be 0.7 eV lower to count, and one with a carrier trapped elsewhere 0.5 eV. Charges that weren't tried can be lower, as the film itself can trap further carriers. A bond is any contact within 0.45 Å of the covalent radii's sum that no third atom bridges at over 80°. Formation energies have the Fermi level at the method's own valence edge, and exchange atoms with rhombohedral Sb and fcc Al. They leave out what the glass itself gained, where undoing the defect shows a gain. If the Sb held all the change, its formal valence would be the charge plus 3.", "charges_tried": ["+2", "+1", "0", "−1"], "sites": 6, "levels": [{"charges": "+2/+1", "above_valence_edge_in_hse06_ev": {"mean": 2.52, "standard_deviation": 0.37, "sites": 6}, "below_conduction_edge_in_hse06_ev": {"mean": 2.95, "standard_deviation": 0.35, "sites": 6}, "above_valence_edge_by_site_in_hse06_ev": [3.17, 2.29, 2.15, 2.47, 2.32, 2.69], "above_valence_edge_in_r2scan_ev": {"mean": 1.58, "standard_deviation": 0.38, "sites": 6}}, {"charges": "+1/0", "above_valence_edge_in_hse06_ev": {"mean": 1.74, "standard_deviation": 0.54, "sites": 6}, "below_conduction_edge_in_hse06_ev": {"mean": 3.72, "standard_deviation": 0.49, "sites": 6}, "above_valence_edge_by_site_in_hse06_ev": [2.64, 1.38, 1.8, 1.21, 2.05, 1.35], "above_valence_edge_in_r2scan_ev": {"mean": 0.9, "standard_deviation": 0.54, "sites": 6}}, {"charges": "0/−1", "above_valence_edge_in_hse06_ev": {"mean": 4.95, "standard_deviation": 0.3, "sites": 6}, "below_conduction_edge_in_hse06_ev": {"mean": 0.51, "standard_deviation": 0.3, "sites": 6}, "above_valence_edge_by_site_in_hse06_ev": [4.9, 5.47, 4.98, 4.56, 4.78, 5.03], "above_valence_edge_in_r2scan_ev": {"mean": 4.05, "standard_deviation": 0.29, "sites": 6}}, {"charges": "+2/0", "above_valence_edge_in_hse06_ev": {"mean": 2.13, "standard_deviation": 0.4, "sites": 6}, "below_conduction_edge_in_hse06_ev": {"mean": 3.34, "standard_deviation": 0.36, "sites": 6}, "above_valence_edge_by_site_in_hse06_ev": [2.91, 1.84, 1.97, 1.84, 2.19, 2.02], "above_valence_edge_in_r2scan_ev": {"mean": 1.24, "standard_deviation": 0.41, "sites": 6}}], "vertical_levels": [{"from_charge": "+2", "to_charge": "+1", "above_valence_edge_in_hse06_ev": {"mean": 4.36, "standard_deviation": 0.38, "sites": 6}, "below_conduction_edge_in_hse06_ev": {"mean": 1.1, "standard_deviation": 0.34, "sites": 6}, "above_valence_edge_by_site_in_hse06_ev": [5.02, 4.33, 4.0, 4.19, 4.06, 4.54]}, {"from_charge": "+1", "to_charge": "+2", "above_valence_edge_in_hse06_ev": {"mean": 0.65, "standard_deviation": 0.27, "sites": 6}, "below_conduction_edge_in_hse06_ev": {"mean": 4.82, "standard_deviation": 0.3, "sites": 6}, "above_valence_edge_by_site_in_hse06_ev": [1.06, 0.42, 0.3, 0.7, 0.61, 0.79]}, {"from_charge": "+1", "to_charge": "0", "above_valence_edge_in_hse06_ev": {"mean": 3.95, "standard_deviation": 0.17, "sites": 6}, "below_conduction_edge_in_hse06_ev": {"mean": 1.51, "standard_deviation": 0.23, "sites": 6}, "above_valence_edge_by_site_in_hse06_ev": [4.17, 3.82, 3.7, 4.03, 3.97, 4.03]}, {"from_charge": "0", "to_charge": "+1", "above_valence_edge_in_hse06_ev": {"mean": 0.22, "standard_deviation": 0.56, "sites": 6}, "below_conduction_edge_in_hse06_ev": {"mean": 5.24, "standard_deviation": 0.5, "sites": 6}, "above_valence_edge_by_site_in_hse06_ev": [1.14, 0.03, 0.13, -0.38, 0.57, -0.19], "notes_on_hse06": ["At 2 of the 6 sites it lies within the valence band."]}, {"from_charge": "−1", "to_charge": "0", "above_valence_edge_in_hse06_ev": {"mean": 2.96, "standard_deviation": 0.54, "sites": 6}, "below_conduction_edge_in_hse06_ev": {"mean": 2.5, "standard_deviation": 0.52, "sites": 6}, "above_valence_edge_by_site_in_hse06_ev": [3.16, 3.63, 2.98, 2.09, 2.62, 3.31]}], "u_by_charge_in_hse06_ev": {"+1": {"mean": -0.78, "standard_deviation": 0.46, "sites": 6}, "0": {"mean": 3.21, "standard_deviation": 0.65, "sites": 6}}, "states_in_hse06": [{"charge": "+2", "sites_where_it_is_the_lowest_of_the_charges_tried_somewhere_in_the_gap": 6, "sites_by_unpaired_electrons": {"0": 6}, "bonds_of_the_added_Sb": {"O": {"mean_number": 5.3, "mean_length_angstrom": 1.96}}, "formation_energy_in_r2scan_ev": {"mean": 3.35, "standard_deviation": 0.56, "sites": 6}}, {"charge": "+1", "sites_by_where_its_carriers_lie": {"on or beside the defect": 6}, "sites_where_it_is_the_lowest_of_the_charges_tried_somewhere_in_the_gap": 0, "sites_by_unpaired_electrons": {"1": 6}, "sites_by_element_with_most_spin": {"Sb": 6}, "spin_on_the_added_Sb_where_the_state_has_unpaired_electrons": {"mean": 0.35, "standard_deviation": 0.03, "sites": 6}, "bonds_of_the_added_Sb": {"O": {"mean_number": 5.0, "mean_length_angstrom": 2.05}}, "formation_energy_in_r2scan_ev": {"mean": 4.92, "standard_deviation": 0.62, "sites": 6}}, {"charge": "0", "sites_by_where_its_carriers_lie": {"on or beside the defect": 6}, "sites_where_it_is_the_lowest_of_the_charges_tried_somewhere_in_the_gap": 6, "sites_by_unpaired_electrons": {"0": 6}, "bonds_of_the_added_Sb": {"O": {"mean_number": 4.2, "mean_length_angstrom": 2.1}, "Al": {"mean_number": 0.2, "mean_length_angstrom": 2.98}}, "formation_energy_in_r2scan_ev": {"mean": 5.83, "standard_deviation": 0.63, "sites": 6}}, {"charge": "−1", "sites_by_where_its_carriers_lie": {"on or beside the defect": 6}, "sites_where_it_is_the_lowest_of_the_charges_tried_somewhere_in_the_gap": 6, "sites_by_unpaired_electrons": {"1": 6}, "sites_by_element_with_most_spin": {"Sb": 6}, "spin_on_the_added_Sb_where_the_state_has_unpaired_electrons": {"mean": 0.47, "standard_deviation": 0.1, "sites": 6}, "bonds_of_the_added_Sb": {"O": {"mean_number": 3.2, "mean_length_angstrom": 2.13}, "Al": {"mean_number": 0.5, "mean_length_angstrom": 2.9}}, "formation_energy_in_r2scan_ev": {"mean": 9.88, "standard_deviation": 0.57, "sites": 6}}], "film": {"cells": 6, "atoms_in_a_cell": {"Al": 44, "O": 66}, "atoms_of_all_its_cells_by_number_of_bonds_in_r2scan": {"Al": {"4": 123, "5": 122, "6": 19}, "O": {"2": 13, "3": 342, "4": 41}}, "density_in_r2scan_rvv10_g_per_cm3": 3.18, "static_dielectric_constant_in_r2scan": 7.95, "electronic_dielectric_constant_in_r2scan": 2.79, "gap_in_hse06_ev": 5.46, "gap_in_r2scan_ev": 4.36, "cells_found_to_trap_one_hole_stably_with_nothing_added_in_hse06": "6 of 6", "level_of_that_hole_above_valence_edge_in_hse06_ev": {"mean": 0.62, "standard_deviation": 0.25, "sites": 6}, "cells_found_to_trap_one_electron_stably_with_nothing_added_in_hse06": "0 of 6"}, "run_times": ["a batch of r²SCAN relaxations in our DFT code, 110 runs (110 atoms): 11 to 1,454 s each on 16 vCPUs (AMD EPYC).", "a batch of r²SCAN single points in our DFT code, 6 runs (110 atoms): 9 to 12 s each on 16 vCPUs (AMD EPYC).", "a batch of HSE06 relaxations in our DFT code, 37 runs (110 atoms): 52 to 549 s each on 16 vCPUs (AMD EPYC).", "a batch of HSE06 single points in our DFT code, 12 runs (110 atoms): 19 to 622 s each on 16 vCPUs (AMD EPYC)."]}